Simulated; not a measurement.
{"formula": "WOF4", "space_group": "I4", "property": "Raman spectrum", "method": {"name": "harmonic modes at Γ, from force constants by displacements in r²SCAN+rVV10, and Born charges and Raman tensors by perturbation theory in r²SCAN, with Placzek's formula for a powder's areas at 532 nm and 300 K, off resonance", "program": "The DFT code, with our own scripts for the modes, their symmetries and their areas", "known_error": "In our tests on 40 insulators, half of 110 measured Raman lines were met within 1.4%, and nine in ten within 7%; the line of largest area was the one that is measured strongest in 8 of 10 crystals (whose spectra we took from memory), and no efficiency was set against a measured one."}, "notes": ["Strongest means of largest area. Widths aren't calculated, and a narrow line may stand taller.", "Only a few kinds of bond are examined in naming a mode's motion, so it may also stretch others.", "Stability away from Γ wasn't calculated.", "The values leave out spin–orbit coupling.", "The remaining notes are on the crystal's structure and ground state.", "In a wide-gap oxide of Ti, V, Nb, Ta, Mo or W, the gap in r²SCAN+rVV10 is typically 0 to 15% below the measured edge of absorption, by our tests.", "With spin–orbit coupling a gap in r²SCAN+rVV10 is usually too narrow, so it needn't be nearer the real one than the gap without."], "structure": {"cell": {"a": 6.317, "c": 3.955}, "sites": [["W", "2a", 0, 0, 0], ["O", "2a", 0, 0, 0.4346], ["F", "8c", 0.0857, 0.2746, 0.9186]], "relaxed_in": "r²SCAN+rVV10", "starting_structure": "a calculated one from the Materials Project"}, "values": {"lines_allowed_by_symmetry": 11, "strongest_line_cm-1": 895, "strongest_line_percent_of_area": 50, "strongest_line_efficiency_1e-9_per_cm_per_sr": 230, "total_efficiency_1e-9_per_cm_per_sr": 470, "lines": [{"frequency_cm-1": 115, "symmetry": "A", "area_percent_of_strongest": "<1", "kinetic_energy_and_motion": "F 100%"}, {"frequency_cm-1": 189, "symmetry": "E", "area_percent_of_strongest": 1, "kinetic_energy_and_motion": "F 84%"}, {"frequency_cm-1": 191, "symmetry": "B", "area_percent_of_strongest": 2, "kinetic_energy_and_motion": "F 100%"}, {"frequency_cm-1": 232, "symmetry": "E", "area_percent_of_strongest": 16, "kinetic_energy_and_motion": "F 99%"}, {"frequency_cm-1": 243, "symmetry": "A", "area_percent_of_strongest": 18, "kinetic_energy_and_motion": "F 73%, W 26%"}, {"frequency_cm-1": 328, "symmetry": "E", "area_percent_of_strongest": 16, "kinetic_energy_and_motion": "O 87%"}, {"frequency_cm-1": 333, "symmetry": "B", "area_percent_of_strongest": 14, "kinetic_energy_and_motion": "F 100%"}, {"frequency_cm-1": 650, "symmetry": "B", "area_percent_of_strongest": 7, "kinetic_energy_and_motion": "F 100%"}, {"frequency_cm-1": 663, "symmetry": "E", "area_percent_of_strongest": "<1", "kinetic_energy_and_motion": "F 86%"}, {"frequency_cm-1": 727, "symmetry": "A", "area_percent_of_strongest": 28, "kinetic_energy_and_motion": "F 97%"}, {"frequency_cm-1": 895, "symmetry": "A", "area_percent_of_strongest": 100, "kinetic_energy_and_motion": "O 92%; stretches W–O"}], "optical_modes_by_where_symmetry_allows_them": {"Raman": "3B", "Raman and infrared": "4A + 4E"}, "mean_electronic_permittivity": 2.67}, "ground_state": {"method": "r²SCAN+rVV10", "program": "dft", "energy_above_hull_meV_per_atom": 0, "magnetic_order": "none"}, "notes_on_the_results": {"notes": ["In the vibration at 895 cm⁻¹, with the largest move of an atom taken as 0.1 Å, the first-order changes of length include +0.11 Å for W–O (1.72 Å long).", "Polar modes are given at their transverse frequencies, with only the Raman area that is scattered within about 15 cm⁻¹ of those. Their longitudinal and oblique waves scatter at other frequencies, up to 1032 cm⁻¹, and are left out of the lines, the total and the shares."]}, "run_times": {"this_property": ["r²SCAN+rVV10 finite-difference Γ-point phonons with their ground state (6 atoms, 108 k-points): 18 s on 16 vCPUs (AMD EPYC).", "r²SCAN DFPT permittivity and Born charges with their ground state (6 atoms, 108 k-points, further k-points of its own for the field's response): 20 s on 4 vCPUs (AMD EPYC).", "r²SCAN DFPT Raman tensors and χ⁽²⁾ with their ground state (6 atoms, 4×4×4 k-mesh, 7×7×7 k-mesh for the density and further k-points of its own for the field's response): 25 s on 16 vCPUs (AMD EPYC).", "Together these used 13 vCPU-minutes."]}}